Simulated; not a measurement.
{"formula": "LiO3", "space_group": "Imm2", "property": "Bader charges", "method": {"name": "r²SCAN, with Bader's analysis of the density", "program": "our DFT code", "known_error": "In our tests on over 100 crystals, our DFT code's and VASP's mean charges of an element differed by 0.01 e in the median, and by about 0.3 e at most, in perchlorates, where our DFT code's match a calculation with all the electrons."}, "notes": ["Sites are numbered by element in the order of the structure's list, and are given only where an element's atoms differ by 0.05 e or more.", "A Bader charge is not an oxidation state: in a salt it's usually smaller, and in an alloy it also counts how the atoms share the space.", "Our own script averages the atoms' charges, and gives any maximum of the density on a bond between two like atoms of a non-metal or metalloid to those atoms.", "The remaining notes are on the crystal's structure and ground state.", "r²SCAN can choose the wrong magnetic order, or give one to a crystal that really has none."], "caution": "The crystal's structure or ground state is in some doubt; see the notes after the results.", "values": {"mean_charges_e": {"Li": 0.91, "O": -0.3}, "charges_of_unlike_sites_e": {"O1": 0.07, "O2": -0.49}, "mean_basin_volumes_Å3": {"Li": 3.3, "O": 11.9}}, "structure": {"cell": {"a": 2.898, "b": 4.953, "c": 5.413}, "sites": [["Li", "2a", 0, 0, 0], ["O", "2a", 0, 0, 0.5024], ["O", "4d", 0, 0.2231, 0.6422]], "relaxed_in": "r²SCAN", "starting_structure": "a calculated one from the Open Quantum Materials Database"}, "ground_state": {"method": "r²SCAN", "program": "our DFT code", "energy_above_hull_meV_per_atom": 118, "magnetic_order": "antiferromagnetic"}, "notes_on_the_results": {"notes": ["The remaining notes are on the crystal's structure and ground state.", "Where a spin is spread over several atoms, as here, the gap in r²SCAN was typically about half of HSE06's in our tests."]}, "run_times": {"this_property": ["Our DFT code, r²SCAN single point with Bader charges (8 atoms, 480 k-points, spin-polarised): 51 s on 4 vCPUs (AMD EPYC)."]}}